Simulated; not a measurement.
{"formula": "Mg2NiSbO6", "space_group": "P2_1/m", "property": "magnetic ground state among collinear orders", "method": {"name": "r²SCAN+U (U = 2.4 eV on Ni)", "program": "dft", "known_error": "On oxides and halides with a U in our tests, it told rightly whether a magnet has a net moment or is an antiferromagnet in 158 of 184, missed measured ordered moments by 0.3 μB on average, and gave an order to 10 of 11 that really have none. Its competing phases and elements may have used one too. Put on one zero, their energies agreed within 0.13 meV per atom in nine of ten, but about one magnetic run in fifty ended in another state."}, "notes": ["The moments are spins alone, and a site's is that within a sphere whose radius is about 0.4 of its atom's shortest bond.", "A label such as O2 counts that element's sites, in the structure's order.", "The values with spin–orbit coupling rest on a further run, with no atom moved and the spins started along c. All the others leave it out.", "In our tests on oxides, the gap in r²SCAN with a U missed measured ones by 0.5 eV on average, and was about as often too wide as too narrow."], "caution": "Some of these results are doubtful; see the notes after them.", "structure": {"cell": {"a": 5.181, "b": 7.408, "c": 5.278, "beta": 94.21}, "sites": [["Mg", "2e", 0.025, 0.25, 0.5732], ["Mg", "2e", 0.5248, 0.25, 0.0314], ["Ni", "2a", 0, 0, 0], ["Sb", "2d", 0.5, 0, 0.5], ["O", "2e", 0.6329, 0.25, 0.4228], ["O", "2e", 0.8868, 0.25, 0.9276], ["O", "4f", 0.1678, 0.0626, 0.3176], ["O", "4f", 0.3342, 0.0696, 0.804]], "relaxed_in": "r²SCAN+U (U = 2.4 eV on Ni)", "starting_structure": "a calculated one from the Alexandria database"}, "values": {"magnetic_order": "ferromagnetic", "kind_of_order_is_decided_in_this_method": false, "net_moment_μB_per_formula_unit": 1.0, "magnetisation_T": 0.12, "site_moments_μB": {"Ni": 1.11, "O2": -0.14, "O3": -0.05}, "with_spin_orbit": {"sizes_of_spin_moments_μB": {"Ni": 1.11}, "net_spin_moment_μB_per_formula_unit": 1.0}, "without_it_on_the_same_k_points": {"sizes_of_spin_moments_μB": {"Ni": 1.11}, "net_spin_moment_μB_per_formula_unit": 1.0}, "list_of_orders": [{"order": "spins opposed in none of the Ni–Ni pairs at 3.70 Å, all at 5.18 Å and all at 5.28 Å", "energy_meV_per_magnetic_atom": -0.2}, {"order": "parallel spins", "energy_meV_per_magnetic_atom": 0}, {"order": "spins opposed in none of the Ni–Ni pairs at 3.70 Å, none at 5.18 Å and all at 5.28 Å", "energy_meV_per_magnetic_atom": 0.3}, {"order": "spins opposed in none of the Ni–Ni pairs at 3.70 Å, all at 5.18 Å and none at 5.28 Å", "energy_meV_per_magnetic_atom": 0.4}, {"order": "spins opposed in all of the Ni–Ni pairs at 3.70 Å, all at 5.18 Å and all at 5.28 Å", "energy_meV_per_magnetic_atom": 14.2}]}, "ground_state": {"method": "r²SCAN+U", "program": "dft", "energy_above_hull_meV_per_atom": 128}, "notes_on_the_results": {"notes": ["By their coarse meshes of k-points, the list's energies can be several meV off.", "The magnetic order is undecided, since the lowest states are too close to rank with confidence. One of them has opposed spins and no net moment, and the values are for another.", "No state is clearly lower than this one, of those found from 13 collinear starts. The list's distances and energies, per Ni, are from rougher runs with fewer k-points, on the structure relaxed from parallel spins. With the full k-points, and relaxed only where that promised a gain, the best other state lies 0.2 meV per Ni lower. That is so slight that parallel spins are shown by convention. The gap depends on the order: in r²SCAN+U and on the same k-points, another state, with opposed spins and no net moment, has a gap that is 0.07 eV wider. In the rougher runs, an opposed order at +0.4 meV per Ni has a gap in r²SCAN+U that is 0.18 eV wider than parallel spins'. The list leaves out further states, from +6.5 up.", "The electrons with a U may settle in several states, and this is the lowest that a search found in this cell."]}}